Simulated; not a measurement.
{"formula": "TaHS2", "space_group": "R3m", "property": "refractive index and optical absorption", "method": {"name": "r²SCAN+rVV10 by independent particles, moved to HSE06's gap, without excitons, local fields, phonons or spin–orbit coupling", "program": "dft", "known_error": "In our tests on 54 crystals with direct gaps over 1.2 eV, it missed the refractive index measured below the gap by 3% on average, while Abbe numbers were about a quarter too high, and absorption near the edge was often only half the measured."}, "notes": ["Local fields would lower the index and the absorption most for light polarised perpendicular to its layers. In our tests on four layered semiconductors, that index less the one within the layers was 0.2 to 0.6 too high, so a large birefringence may be half the real one, and a small one many times too small or of the wrong sign.", "The onsets share the error of HSE06's gap. In our tests on 150 semiconductors to which it gave 1 to 4 eV, HSE06 missed the measured gap by 0.3 eV on average, and was up to about 1 eV too narrow in ionic ones.", "Coordinates of k are in the reciprocal axes of the conventional cell.", "The remaining notes are on the crystal's structure and ground state.", "The gap in r²SCAN+rVV10 is typically 20 to 30% too narrow, by our tests.", "With spin–orbit coupling a gap in r²SCAN+rVV10 is usually too narrow, so it needn't be nearer the real one than the gap without."], "values": {"refractive_index_at_long_wavelengths": 2.97, "electronic_permittivity": 8.84, "refractive_index_at_589_nm": 3.21, "refractive_index_at_589_nm_by_polarisation": {"across c": 3.35, "along c": 2.91}, "birefringence_at_long_wavelengths": 0.33, "birefringence_at_589_nm": 0.435, "abbe_number": 10, "onset_of_direct_absorption_at_1_per_μm_eV": 2.91, "onset_above_band_gap_eV": 0.17, "onset_of_direct_absorption_at_10_per_μm_eV": 3.43, "direct_absorption_at_589_nm_per_μm": 0, "efficiency_of_an_ideal_solar_cell_0.5_μm_thick_by_direct_absorption_percent": 5.2}, "structure": {"cell": {"a": 3.325, "c": 18.994}, "sites": [["Ta", "3a", 0, 0, 0], ["H", "3a", 0, 0, 0.3331], ["S", "3a", 0, 0, 0.581], ["S", "3a", 0, 0, 0.7522]], "relaxed_in": "r²SCAN+rVV10", "starting_structure": "a calculated one from the Alexandria database"}, "ground_state": {"method": "r²SCAN+rVV10", "program": "dft", "energy_above_hull_meV_per_atom": 0, "magnetic_order": "none"}, "notes_on_the_results": {"notes": ["Every transition is moved up by 0.42 eV, which makes the least direct gap 2.91 eV, as in HSE06. The band gap in HSE06 is 2.75 eV, and without phonons nothing is absorbed between the two.", "The transition across r²SCAN+rVV10's least direct gap, at a point near k = (0.03, 0, 1.5), is weak: its Kane energy 2|p|²/m is 0.93 eV, as a mean over polarisations (1.4 across c and 0.00 along c). The first transition at that point whose mean Kane energy is 1 eV or more lies 0.67 eV higher.", "Some polarisation reaches 1 per μm at 2.91 eV, and at 3.42 eV all of them do, a spread of 0.51 eV. By axis, it is first reached at 2.91 eV across c and 3.42 eV along c.", "Up to 10 eV, the mean ε₂, smoothed by 0.1 eV, has peaks of 16 at 5.0 eV and 14 at 6.7 eV.", "Sunlight (AM1.5G) offers 3.5 mA/cm² above the band gap of 2.75 eV, of which a film 500 nm thick on a mirror, with no reflection at its front, absorbs 2.3 by direct transitions. With only the radiative loss of a perfect absorber with that gap, a film's efficiency would be 5.2%.", "Spin–orbit coupling, which is left out, narrows the band gap by 0.09 eV, but hardly changes the least direct one."]}, "run_times": {"this_property": ["HSE06 single point with band energies (4 atoms, 196 k-points, bands at 5 k-points): 12 s on 16 vCPUs (Intel Xeon).", "r²SCAN+rVV10 single point with independent-particle optics (4 atoms, 338 k-points, 169-point k-mesh for the optics, 32 bands, k·p interpolation between the k-points): 16 s on 4 vCPUs (Intel Xeon).", "r²SCAN+rVV10 single point with independent-particle optics (4 atoms, 338 k-points, 1 k-point for the optics, 12 empty bands): 15 s on 4 vCPUs (Intel Xeon).", "Together these used 5.3 vCPU-minutes."]}}